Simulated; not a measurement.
{"formula": "YIrSb", "space_group": "P-62m", "property": "relaxed structure and formation energy", "method": {"name": "r²SCAN", "program": "our DFT code", "known_error": "On compounds other than oxides and halides in our tests, it missed measured formation enthalpies by 0.06 eV per atom and volumes by 1.6% on average. Its competing phases and elements may have used any of our builds. Put on one zero, their energies agreed within 0.13 meV per atom in nine of ten, but about one magnetic run in fifty ended in another state."}, "notes": ["A learned potential took the relaxation's first steps, and DFT finished it. No distortion of lower symmetry was looked for, except any that an order of spins or orbitals brings, so the crystal may be unstable against one.", "The values with spin–orbit coupling rest on a further run, with no atom moved. All the others leave it out. In our tests on six compounds, our DFT code and VASP differed by 0.01 eV per atom on average in the coupling's effect on the formation energy.", "The hull is built from a list of measured and predicted phases of these elements, in the same method. Most of those were relaxed by a learned potential and then loosely by DFT, which in a few left the potential's cell as it was.", "In our tests the cohesive energies of 22 transition metals missed by 0.4 eV per atom on average, and a compound carries its elements' errors in proportion.", "The states at the Fermi level are averaged over about 0.1 eV.", "A label such as Ir1 counts that element's sites, in the structure's order.", "The formation energy is relative to hcp Y (ferromagnetic in r²SCAN, unlike the real metal; the moments lower that metal by about 40 meV per Y atom), fcc Ir and rhombohedral Sb."], "structure": {"cell": {"a": 7.416, "c": 3.994}, "sites": [["Y", "3f", 0.3983, 0, 0], ["Ir", "1a", 0, 0, 0], ["Ir", "2d", "1/3", "2/3", 0.5], ["Sb", "3g", 0.733, 0, 0.5]], "relaxed_in": "r²SCAN", "before_relaxation": {"source": "a calculated one from the Open Quantum Materials Database", "space_group": "P-62m", "cell": {"a": 7.446, "c": 4.002}, "sites": [["Y", "3f", 0.4002, 0, 0], ["Ir", "1a", 0, 0, 0], ["Ir", "2d", "1/3", "2/3", 0.5], ["Sb", "3g", 0.7349, 0, 0.5]]}}, "values": {"formation_energy_eV_per_atom": -0.968, "energy_above_hull_meV_per_atom": 46, "cohesive_energy_eV_per_atom": 5.56, "band_gap_eV": 0.0, "states_at_fermi_level_per_eV_per_atom": 0.53, "unenhanced_sommerfeld_coefficient_mJ_per_K2_per_mol_of_atoms": 1.24, "density_g_per_cm3": 10.55, "volume_Å3_per_atom": 21.14, "magnetic_order": "none", "formation_energy_with_spin_orbit_eV_per_atom": -0.953, "band_gap_with_spin_orbit_eV": 0.0, "states_at_fermi_level_with_spin_orbit_per_eV_per_atom": 0.47, "dimensions_of_bonding": 3, "is_polar": false, "nearest_neighbours_Å": {"Ir–Sb": 2.75, "Y–Ir": 2.95}, "neighbours": {"Y": "5 Ir (1 at 2.95 and 4 at 3.02 Å) and 6 Sb (2 at 3.19 and 4 at 3.28 Å)", "Ir1": "6 Sb at 2.81 Å and 3 Y at 2.95 Å", "Ir2": "3 Sb at 2.75 Å and 6 Y at 3.02 Å", "Sb": "4 Ir (2 at 2.75 and 2 at 2.81 Å) and 6 Y (2 at 3.19 and 4 at 3.28 Å)"}, "shortest_distances_of_other_pairs_Å": {"Sb–Sb": 3.43, "Y–Y": 3.93, "Ir–Ir": 3.99}, "lowest_mixture_of_other_formulas": [{"formula": "YIr2", "space_group": "Fd-3m", "share_of_atoms": 0.4, "formation_energy_eV_per_atom": -0.872, "structure_is_from": "the Materials Project"}, {"formula": "YSb", "space_group": "Fm-3m", "share_of_atoms": 0.4, "formation_energy_eV_per_atom": -1.399, "structure_is_from": "the Materials Project"}, {"formula": "IrSb2", "space_group": "P2_1/c", "share_of_atoms": 0.2, "formation_energy_eV_per_atom": -0.434, "structure_is_from": "the Materials Project"}], "energy_above_that_mixture_meV_per_atom": 27}, "notes_on_the_results": {"notes": ["The crystal lies 46 meV per atom above another structure of this formula, one built by analogy with a form of SmIrSb, in space group Pnma. That structure has a formation energy of −1.015 eV per atom and 21.2 Å³ per atom, and is listed with 12 atoms in its primitive cell. On its own mesh of k-points, that structure's gap is zero in r²SCAN.", "No lower state came from starting with parallel or opposed spins."]}, "run_times": {"relaxation_and_ground_state": ["The learned potential PET-MAD, first guess at the structure, which DFT may not use (9 atoms): 15 s on 4 vCPUs (AMD EPYC).", "Our DFT code, r²SCAN single point, 10 runs (9 atoms): from 11 s (225 k-points, light settings) to 34 s (225 k-points, spin-polarised, light settings) on 4 vCPUs (Intel Xeon), summing to 4.0 min.", "Our DFT code, r²SCAN single point, 3 runs (18 atoms, spin-polarised, light settings): from 9 s (5×5×5 k-mesh) to 32 s (162 k-points) on 16 vCPUs, summing to 50 s.", "Our DFT code, r²SCAN relaxation (9 atoms, 250 k-points, 5 steps): 28 s on 4 vCPUs (Intel Xeon).", "Our DFT code, r²SCAN relaxation (9 atoms, 588 k-points, 4 steps): 7 s on 16 vCPUs (AMD EPYC).", "Our DFT code, r²SCAN single point with band energies (9 atoms, 270 k-points, bands at 128 k-points): 7 s on 16 vCPUs (AMD EPYC).", "Our DFT code, r²SCAN single point with density of states (9 atoms, 128 k-points, 1,024-point k-mesh for the density of states): 27 s on 4 vCPUs (Intel Xeon).", "Our DFT code, r²SCAN+SOC single point with density of states (9 atoms, 128 k-points, 1,024-point k-mesh for the density of states): 13 s on 16 vCPUs (AMD EPYC).", "Together these used 41 vCPU-minutes."]}}